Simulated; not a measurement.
{"formula": "NiCoTe4", "space_group": "P2/m", "property": "orbital make-up of the electronic states", "method": {"name": "r²SCAN+rVV10, with Löwdin's projections of the states", "program": "our DFT code", "known_error": "In our tests on 61 crystals, our DFT code and VASP agreed within 0.05 eV on a centre and 1 point on a share nine times in ten, but another choice of orbitals often changes a share by 10 to 60% of itself, and typically moves a centre by 0.1 eV, or by 0.3 for an early metal's d and 0.7 for a metal's p."}, "notes": ["Our DFT code projects the states on free atoms' orbitals, made orthogonal by Löwdin's method, and our own script averages over energy, so counts and shares are approximate.", "A shell's centre is the mean energy of the middle 80% of its filled states, over all its element's atoms, and its marks are the means around their 10% and 90% points. Its count includes its share of the bonds, so a formally empty shell has one too.", "Energies are from the Fermi level, and states are counted down to −12 eV, or −17 for Te 5s and Te 5p. A shell may have gaps between its marks, so its centre is a mean and needn't be a level. Weight in a distant band can pull a mark far out, and the centre too.", "Densities of states are of both spins, and are converged to about 5%, except beside narrow peaks and in dips. Those at the Fermi level are averaged over about 0.1 eV, so beside a steep edge they take in its tail.", "The rest of the states lies in shells that aren't named, such as most elements' outer s, or in no orbital, as between the atoms. Most metals' empty p shells aren't projected on, so their neighbours' counts and shares take in part of that weight.", "These states are calculated without spin–orbit coupling, which would split Te 5p."], "caution": "The crystal's structure or ground state is in some doubt; see the notes after the results.", "structure": {"cell": {"a": 5.396, "b": 3.811, "c": 6.614, "beta": 90.61}, "sites": [["Ni", "1a", 0, 0, 0], ["Co", "1f", 0, 0.5, 0.5], ["Te", "2m", 0.243, 0, 0.3412], ["Te", "2n", 0.2353, 0.5, 0.8316]], "relaxed_in": "r²SCAN+rVV10", "starting_structure": "a calculated one from the Materials Project"}, "values": {"filled_shells": {"Ni 3d": {"electrons_per_atom": 8.8, "centre_eV": -2.54, "lower_mark_eV": -4.0, "upper_mark_eV": -1.5}, "Co 3d": {"electrons_per_atom": 8.0, "centre_eV": -1.77, "lower_mark_eV": -3.6, "upper_mark_eV": -0.8}, "Te 5s": {"electrons_per_atom": 1.9, "centre_eV": -11.68, "lower_mark_eV": -13.2, "upper_mark_eV": -7.6}, "Te 5p": {"electrons_per_atom": 4.2, "centre_eV": -3.49, "lower_mark_eV": -6.0, "upper_mark_eV": -0.9}}, "states_at_the_fermi_level_per_eV_per_atom": 0.35, "mean_states_per_eV_per_atom_in_ranges_from_the_fermi_level": {"−1.5 to 0 eV": 0.89, "−0.3 to 0 eV": 0.39, "0 to 0.3 eV": 0.35, "0 to 1.5 eV": 0.52}, "shares_at_the_fermi_level_percent": {"Te 5p": 69, "Co 3d": 14, "Ni 3d": 11, "Te 5s": 2, "the rest": 4}, "states_at_the_fermi_level_per_eV_per_atom_of_its_element": {"Ni 3d": 0.24, "Co 3d": 0.29, "Te 5s": 0.012, "Te 5p": 0.36}}, "ground_state": {"method": "r²SCAN+rVV10", "program": "our DFT code", "energy_above_hull_meV_per_atom": 0, "magnetic_order": "none"}, "notes_on_the_results": {"notes": ["Within 1.5 eV of the Fermi level the density of states, per eV and atom and averaged over about 0.1 eV, is highest (1.54) at −1.30 eV. Within 1.5 eV of the Fermi level it is lowest (0.34) at +0.05 eV.", "The remaining notes are on the crystal's structure and ground state.", "Only estimates put some other structures of this formula higher, so one may still be lower. They rest partly on a stored DFT result in our DFT code's r²SCAN, shifted by a fit to the scale of our DFT code's r²SCAN+rVV10, and partly on a structure that a learned potential relaxed, and DFT didn't."]}, "run_times": {"this_property": ["Our DFT code, r²SCAN+rVV10 single point with density of states (6 atoms, 378 k-points, 2,040-point k-mesh for the density of states): 39 s on 16 vCPUs (AMD EPYC)."]}}